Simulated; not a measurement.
{"formula": "CdCO3", "space_group": "R-3c", "property": "relaxed structure and ground state", "method": {"name": "r²SCAN+D4", "program": "dft", "in_general": "The crystal is relaxed with density functional theory in a plane-wave PAW code, using r²SCAN+D4, with spin. That is r²SCAN, a meta-GGA functional, with the D4 correction for dispersion forces. DFT starts from a learned potential's guess (PET-MAD or PET-OMat) where that lies near the starting structure, and from the starting structure too where the guess goes far. A few collinear magnetic orders are tried wherever a moment survives, and the relaxation keeps the starting symmetry unless such an order lowers it. All this is at 0 K, for perfectly ordered crystals, without zero-point energy, spin–orbit coupling or a Hubbard U. D4 adds an attraction between pairs of atoms, whose strength goes by their elements, their numbers of neighbours and their estimated charges, and a term for triples. For many elements the pairs' strength can change abruptly with the number of neighbours, which put steps of up to 40 meV per atom in the energies of their measured crystals as we scaled the cells. Such steps turned up with Be, Na, Mg, K, Ca, Cr, Mn, Fe, Co, Ni, Rb, Sr, Tc, Ru, Pd, In, Sn, Cs, Ba, Eu, Re, Os, Tl and Pb, though seldom with some of them. Smaller ones, of up to about 7 meV per atom, also turned up with some of the other elements, most often Mo and W."}, "values": {"volume_Å3_per_atom": 11.39, "density_g_per_cm3": 5.03, "formation_energy_eV_per_atom": -1.537, "band_gap_eV": 3.52, "least_direct_gap_eV": 4.44, "magnetic_order": "none"}, "structure": {"cell": {"a": 4.936, "c": 16.19}, "sites": [["Cd", "6b", 0, 0, 0], ["C", "6a", 0, 0, 0.25], ["O", "18e", 0.2604, 0, 0.25]], "relaxed_in": "r²SCAN+D4", "starting_structure": "a measured one from the Crystallography Open Database", "before_relaxation": {"space_group": "R-3c", "cell": {"a": 4.92, "c": 16.298}, "sites": [["Cd", "6b", 0, 0, 0], ["C", "6a", 0, 0, 0.25], ["O", "18e", 0.2614, 0, 0.25]]}}, "measured": ["Measured at an unlisted temperature: a = 4.920 Å and c = 16.298 Å (American Mineralogist 46, 1283, 1961; COD 9000100). The relaxed volume is the same. In the measured cell, the relaxed fractional coordinates put every atom within 0.01 Å of its measured place."], "notes_on_the_results": {"notes": ["Relaxed CdCO₃: space group R-3c, 10 atoms in the primitive cell, 11.39 Å³ per atom, 5.03 g/cm³", "Neighbours: Cd has 6 O at 2.29 Å [CdO₆ octahedron]. C has 3 O at 1.29 Å. O has 1 C at 1.29 Å and 2 Cd at 2.29 Å. The shortest Cd–Cd distance is 3.92 Å.", "Formation energy: −1.537 eV per atom, from hcp Cd (space group P6_3/mmc), graphite (space group P6_3/mmc) and O₂ molecules.", "Magnetism: no moments survive from a start with parallel spins.", "Band gap (r²SCAN+D4): 3.52 eV, indirect, from the zone-boundary point k = (0, 0.5, 1) to Γ. The least direct gap is 4.44 eV, at Γ. Here k is in the reciprocal axes of the conventional cell."]}, "run_times": {"this_calculation": ["r²SCAN+D4 single point, 2 runs (10 atoms): 6 s (432 k-points) and 11 s (108 k-points, spin-polarised) on 4 vCPUs (AMD EPYC).", "r²SCAN+D4 relaxation (10 atoms, 108 k-points, 4 steps): 9 s on 4 vCPUs (AMD EPYC).", "r²SCAN+D4 single point with band energies, 3 runs (10 atoms, 108 k-points): from 4 s (bands at 20 k-points) to 6 s (bands at 90 k-points) on 4 vCPUs (AMD EPYC), summing to 15 s.", "Together these used 2.7 vCPU-minutes."]}}